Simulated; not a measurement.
{"material": "amorphous SiO₂/largely crystalline HfO₂ with an oxide layer of 75% Ta and 25% Sc", "family": "dipole layers between amorphous silica and largely crystalline hafnia", "design": {"dopant": "Sc", "codopant": "Ta", "share": 75}, "added_cations_1e14_per_cm2": {"Sc": 1.81, "Ta": 5.44}, "method": "Learned potentials made this structure. NEP89 quenched the two films, and PET-MAD relaxed them, and then, with every mass set to 25 u, melted the middle of the stack at 5000 K, held it at 3200 K for 4.5 ps, cooled it to 1400 K in 9 ps and then to 100 K, and relaxed it. r²SCAN at 500 eV (PAW, Γ point, dipole correction) then relaxed it for up to 12 steps, towards 0.12 eV/Å. Atoms tagged 0 stayed where the potentials put them, and those tagged 2 moved as one body. The undoped stacks' and crystalline oxides' values were calculated beforehand in the DFT code, with the same PAW files. A threshold shift is the vacuum step of a blank, which is the same stack with a layer of HfO₂, less this stack's.", "check_against_measurements": "This method missed its check: for six elements, differences between mean shifts were 0.32 V off, where 0.25 was allowed and predicting no change gives 0.44. That supports a large change's direction, and not its size. The other quantities are unchecked. Measured with Sc alone, in other stacks: −0.05 V for a whole film of its oxide, with fixed charge taken out (Adachi et al., ECS Transactions 11(4), 157, 2007).", "limits": "There is no silicon channel, gate metal or fixed charge, and the layer was put at the interface by hand. The potentials have no explicit long-range electrostatics. PET-MAD's energies favour large dipoles more than r²SCAN's do, so it probably exaggerates differences between layers. The slab's free faces can set its gap. The melt's height is fixed by an assumed volume for each oxide, which the added thickness mostly repeats.", "note": "This is one small glass. Its step scatters from glass to glass by 0.6 to 1.2 V, depending on the layer, so only the mean of many is a prediction. A state's shares are as the DFT code divides it among the atoms, and another division would give other shares.", "zero_of_the_shifts": "The blank only adds HfO₂ to HfO₂, which should shift nothing, yet its vacuum step lies 0.26 ± 0.05 V from that of the stack with no layer, for an unknown cause. So the zero of these shifts is unsure by about that much, and those from the blank were mostly more negative than the measured ones. This layer's mean shift is negative from the blank and positive from the stack with no layer, so the calculation doesn't show which way it moves a threshold.", "threshold_shift_of_all_cells_V": {"mean": -0.075, "standard_error": 0.071, "cells": 124, "mean_from_the_stack_with_no_layer": 0.193}, "r2SCAN": {"vacuum_step_hafnia_less_silica_eV": -0.514, "slab_gap_eV": 3.665, "highest_filled_state_shares": {"O": 0.94, "Si": 0.0, "Hf": 0.05, "Ta": 0.0, "Sc": 0.01}, "lowest_empty_state_shares": {"O": 0.39, "Si": 0.02, "Hf": 0.09, "Ta": 0.5, "Sc": 0.0}, "threshold_shift_V": -0.402, "largest_force_left_eV_per_angstrom": 0.116, "dopants": {"Sc": {"effective_coordination_number": 5.65, "oxygen_bond_angstrom": 2.129, "share_of_its_oxygens_on_Si": 0.0, "share_of_its_oxygens_on_Hf": 0.82}, "Ta": {"effective_coordination_number": 5.21, "oxygen_bond_angstrom": 1.957, "share_of_its_oxygens_on_Si": 0.18, "share_of_its_oxygens_on_Hf": 0.68}}, "Si_O_Si_bridges": 45, "oxygens_on_one_Si": 6, "O_O_bonds": 0}, "structure_from_the_learned_potentials": {"cell_angstrom": [10.5, 10.5, 30.0], "elements": "O O O O O O O O O O Si O O Si O Si O Si Si Si O O Si O Si Si O O O O O O O O O Si Si Si Si O O O O Si Si Si Si O O O O O O Si O Si Si Si O Si Si O O O Si O O O O O O O O O Hf O O Hf O O O O Hf Hf O Hf Hf O O O O O O O Hf Hf Hf O O O Hf O O O O Hf O O O O O Hf Hf O O O O Hf O O O Hf Hf O O Hf Hf O O O Hf O Hf O O Hf Hf O Hf O Hf O O O O O O Ta Sc O Sc O O O O O O Ta O O O O O O Ta Ta Ta O O Ta", "tags": "11111101011001100110110011000111111010000000110010101101010001010100000021221212222211112112111112211221111222121222221121212211222221111121221111111111111111111111111111", "positions_angstrom": [[9.381, 5.146, 11.565], [4.924, 8.701, 12.589], [9.368, 1.045, 13.467], [1.361, 0.436, 10.12], [0.869, 6.381, 10.484], [8.079, 3.147, 15.365], [4.453, 9.65, 6.992], [9.509, 10.062, 11.014], [8.537, 1.467, 6.544], [8.968, 7.526, 10.798], [4.172, 7.253, 12.533], [7.376, 3.233, 5.231], [0.946, 4.693, 7.232], [3.479, 3.503, 12.046], [5.081, 3.342, 11.822], [6.876, 3.673, 9.154], [5.668, 2.308, 6.756], [6.662, 3.823, 11.938], [1.353, 2.023, 10.473], [7.638, 4.477, 6.272], [7.082, 4.521, 10.506], [7.01, 2.09, 9.533], [7.037, 1.801, 6.016], [3.736, 7.984, 9.051], [9.885, 5.061, 13.134], [10.425, 10.286, 9.723], [4.227, 7.091, 6.644], [0.634, 2.072, 6.824], [2.06, 8.692, 7.126], [8.15, 5.454, 19.273], [2.767, 4.851, 11.49], [4.754, 6.518, 11.174], [7.783, 2.635, 12.12], [10.397, 2.285, 11.189], [2.593, 7.427, 12.207], [10.15, 5.696, 7.256], [8.973, 8.777, 11.837], [1.544, 3.213, 7.562], [5.978, 0.838, 9.403], [6.539, 0.26, 5.639], [0.088, 8.867, 8.958], [5.784, 6.479, 8.621], [7.687, 3.846, 7.77], [4.573, 2.698, 7.882], [6.065, 9.297, 11.565], [5.05, 7.301, 9.779], [0.469, 8.68, 7.376], [9.09, 5.178, 6.131], [6.126, 8.405, 10.225], [5.279, 3.87, 8.796], [6.744, 4.786, 13.222], [10.352, 9.984, 6.6], [2.628, 2.276, 11.441], [9.341, 2.281, 12.424], [9.738, 0.863, 8.731], [1.766, 6.098, 11.794], [5.798, 6.813, 7.014], [9.757, 6.188, 10.332], [4.536, 1.378, 8.837], [9.944, 0.983, 7.13], [3.575, 8.362, 7.462], [7.477, 9.165, 12.329], [6.461, 5.6, 6.185], [9.974, 3.445, 13.442], [6.073, 9.755, 6.855], [3.175, 3.552, 13.672], [9.519, 5.755, 8.749], [6.605, 8.215, 6.703], [3.15, 3.108, 7.221], [6.627, 10.364, 8.271], [1.504, 2.949, 9.149], [10.481, 7.232, 6.859], [4.714, 1.398, 22.952], [2.963, 8.018, 21.066], [1.212, 8.119, 24.342], [1.209, 9.372, 22.759], [4.58, 2.548, 18.963], [6.461, 5.534, 23.241], [6.367, 5.224, 21.163], [1.214, 6.647, 22.954], [6.46, 4.159, 24.712], [8.208, 9.374, 22.759], [9.961, 5.536, 23.242], [4.714, 2.867, 24.343], [9.796, 7.98, 20.647], [10.016, 6.518, 19.214], [1.136, 3.723, 20.596], [1.62, 2.674, 18.663], [8.211, 6.65, 22.951], [8.946, 5.646, 14.327], [2.917, 2.686, 20.81], [1.215, 4.121, 22.762], [4.385, 7.895, 18.961], [5.001, 5.222, 18.941], [4.751, 3.914, 20.675], [4.541, 9.363, 17.435], [5.426, 3.852, 17.449], [2.963, 1.719, 24.769], [2.961, 4.16, 24.72], [8.871, 0.196, 16.255], [8.328, 9.339, 20.642], [9.957, 1.721, 24.769], [2.964, 6.971, 24.769], [6.622, 2.742, 20.582], [10.111, 5.344, 21.0], [2.911, 6.687, 19.632], [3.422, 4.051, 16.848], [6.461, 9.411, 24.717], [8.212, 1.402, 22.943], [4.712, 6.649, 22.95], [9.844, 2.887, 20.408], [9.959, 0.285, 23.242], [6.391, 1.276, 19.198], [6.46, 6.968, 24.768], [9.962, 6.97, 24.768], [4.718, 9.374, 22.757], [4.709, 4.122, 22.76], [2.961, 0.285, 23.242], [3.165, 5.282, 21.101], [9.916, 10.48, 21.153], [1.211, 1.397, 22.959], [4.715, 9.126, 20.737], [4.713, 8.118, 24.341], [8.446, 7.878, 18.411], [2.962, 9.412, 24.71], [8.212, 2.869, 24.338], [9.664, 1.8, 15.332], [6.459, 0.029, 21.113], [8.212, 4.126, 22.756], [6.466, 1.718, 24.766], [8.211, 8.119, 24.343], [9.96, 4.162, 24.713], [6.464, 0.282, 23.241], [1.41, 10.419, 18.97], [4.723, 10.485, 19.219], [8.235, 4.025, 20.692], [6.593, 6.713, 18.901], [6.183, 8.013, 17.309], [1.212, 2.87, 24.346], [6.531, 8.025, 20.425], [2.962, 5.532, 23.246], [9.957, 9.412, 24.714], [3.217, 0.607, 17.4], [0.624, 0.222, 15.278], [0.852, 5.728, 13.086], [5.781, 0.26, 10.922], [5.374, 4.152, 15.349], [9.837, 9.245, 14.957], [1.602, 9.82, 16.922], [10.297, 5.302, 17.471], [1.075, 9.218, 20.65], [0.27, 8.322, 16.16], [9.886, 8.535, 13.156], [3.073, 8.652, 16.437], [1.259, 7.661, 19.057], [1.578, 5.109, 19.117], [1.858, 5.32, 15.633], [7.368, 4.777, 15.089], [8.137, 8.505, 15.488], [6.893, 2.612, 17.83], [6.18, 10.479, 16.933], [2.982, 0.101, 21.001], [7.928, 10.403, 18.891], [4.216, 6.313, 13.891], [7.671, 9.302, 17.172], [3.544, 4.83, 14.965], [2.824, 1.237, 19.257], [0.508, 2.888, 16.236], [6.884, 5.375, 16.844], [1.292, 4.248, 17.229]]}, "structure_after_r2SCAN": {"cell_angstrom": [10.5, 10.5, 30.0], "elements": "O O O O O O O O O O Si O O Si O Si O Si Si Si O O Si O Si Si O O O O O O O O O Si Si Si Si O O O O Si Si Si Si O O O O O O Si O Si Si Si O Si Si O O O Si O O O O O O O O O Hf O O Hf O O O O Hf Hf O Hf Hf O O O O O O O Hf Hf Hf O O O Hf O O O O Hf O O O O O Hf Hf O O O O Hf O O O Hf Hf O O Hf Hf O O O Hf O Hf O O Hf Hf O Hf O Hf O O O O O O Ta Sc O Sc O O O O O O Ta O O O O O O Ta Ta Ta O O Ta", "tags": "11111101011001100110110011000111111010000000110010101101010001010100000021221212222211112112111112211221111222121222221121212211222221111121221111111111111111111111111111", "positions_angstrom": [[9.499, 5.105, 11.469], [4.964, 8.802, 12.542], [9.418, 1.093, 13.494], [1.383, 0.433, 10.116], [0.964, 6.386, 10.375], [8.254, 3.42, 15.298], [4.453, 9.65, 6.992], [9.47, 10.107, 10.962], [8.537, 1.467, 6.544], [9.082, 7.523, 10.848], [4.247, 7.351, 12.484], [7.376, 3.233, 5.231], [0.946, 4.693, 7.232], [3.565, 3.535, 12.011], [5.168, 3.354, 11.794], [6.876, 3.673, 9.154], [5.668, 2.308, 6.756], [6.731, 3.878, 11.908], [1.4, 2.023, 10.476], [7.638, 4.477, 6.272], [7.137, 4.55, 10.465], [7.01, 2.094, 9.518], [7.037, 1.801, 6.016], [3.736, 7.984, 9.051], [10.023, 5.105, 13.018], [10.439, 10.296, 9.712], [4.227, 7.091, 6.644], [0.634, 2.072, 6.824], [2.06, 8.692, 7.126], [8.484, 5.952, 19.112], [2.907, 4.875, 11.364], [4.858, 6.575, 11.171], [7.851, 2.691, 12.119], [10.446, 2.279, 11.187], [2.677, 7.457, 12.108], [10.15, 5.696, 7.256], [9.055, 8.812, 11.839], [1.544, 3.213, 7.562], [5.978, 0.838, 9.403], [6.539, 0.26, 5.639], [0.088, 8.867, 8.958], [5.784, 6.479, 8.621], [7.687, 3.846, 7.77], [4.573, 2.698, 7.882], [6.142, 9.326, 11.539], [5.084, 7.343, 9.763], [0.469, 8.68, 7.376], [9.09, 5.178, 6.131], [6.16, 8.462, 10.172], [5.279, 3.87, 8.796], [6.846, 4.931, 13.106], [10.352, 9.984, 6.6], [2.681, 2.31, 11.43], [9.391, 2.288, 12.413], [9.738, 0.863, 8.731], [1.895, 6.111, 11.665], [5.798, 6.813, 7.014], [9.842, 6.204, 10.298], [4.536, 1.378, 8.837], [9.944, 0.983, 7.13], [3.575, 8.362, 7.462], [7.536, 9.118, 12.316], [6.461, 5.6, 6.185], [10.086, 3.488, 13.388], [6.073, 9.755, 6.855], [3.308, 3.658, 13.633], [9.519, 5.755, 8.749], [6.605, 8.215, 6.703], [3.15, 3.108, 7.221], [6.627, 10.364, 8.271], [1.504, 2.949, 9.149], [10.481, 7.232, 6.859], [5.08, 1.927, 22.81], [3.33, 8.517, 20.935], [1.578, 8.648, 24.2], [1.575, 9.902, 22.616], [4.913, 3.012, 18.876], [6.827, 6.063, 23.099], [6.72, 5.756, 21.01], [1.58, 7.176, 22.812], [6.826, 4.688, 24.57], [8.574, 9.904, 22.617], [10.328, 6.065, 23.1], [5.08, 3.396, 24.201], [10.126, 8.495, 20.502], [10.347, 7.026, 19.09], [1.479, 4.229, 20.493], [1.92, 3.153, 18.595], [8.577, 7.179, 22.809], [9.11, 5.811, 14.14], [3.264, 3.191, 20.7], [1.581, 4.65, 22.62], [4.694, 8.405, 18.787], [5.325, 5.717, 18.819], [5.096, 4.413, 20.567], [4.909, 9.886, 17.274], [5.704, 4.284, 17.382], [3.33, 2.248, 24.627], [3.327, 4.689, 24.578], [9.332, 0.62, 16.273], [8.695, 9.871, 20.526], [10.323, 2.25, 24.627], [3.33, 7.5, 24.627], [6.954, 3.248, 20.498], [10.45, 5.861, 20.862], [3.254, 7.19, 19.502], [3.658, 4.492, 16.819], [6.827, 9.94, 24.575], [8.578, 1.932, 22.801], [5.078, 7.178, 22.808], [10.185, 3.401, 20.311], [10.325, 0.814, 23.1], [6.741, 1.755, 19.111], [6.826, 7.497, 24.626], [10.328, 7.5, 24.626], [5.084, 9.903, 22.615], [5.075, 4.651, 22.618], [3.327, 0.814, 23.1], [3.507, 5.789, 20.967], [10.288, 10.993, 20.997], [1.577, 1.926, 22.816], [5.065, 9.617, 20.593], [5.079, 8.648, 24.199], [8.806, 8.355, 18.239], [3.328, 9.941, 24.568], [8.578, 3.398, 24.196], [9.957, 2.209, 15.28], [6.816, 0.548, 20.975], [8.578, 4.656, 22.614], [6.832, 2.247, 24.624], [8.577, 8.648, 24.201], [10.326, 4.691, 24.571], [6.83, 0.811, 23.099], [1.792, 10.887, 18.794], [5.078, 10.97, 19.078], [8.568, 4.531, 20.551], [6.922, 7.199, 18.768], [6.531, 8.507, 17.177], [1.578, 3.399, 24.204], [6.872, 8.545, 20.246], [3.329, 6.061, 23.104], [10.323, 9.941, 24.572], [3.591, 1.183, 17.268], [0.967, 0.77, 15.015], [1.004, 5.706, 12.954], [5.851, 0.296, 10.932], [5.577, 4.32, 15.284], [10.156, 9.735, 14.754], [1.979, 10.442, 16.677], [10.6, 5.827, 17.349], [1.425, 9.715, 20.498], [0.672, 8.895, 15.958], [10.078, 8.731, 13.083], [3.46, 9.294, 16.182], [1.598, 8.143, 18.956], [1.909, 5.598, 18.991], [2.072, 5.6, 15.469], [7.524, 5.025, 14.954], [8.467, 9.049, 15.332], [7.248, 3.17, 17.82], [6.56, 10.996, 16.823], [3.343, 0.612, 20.856], [8.274, 10.898, 18.777], [4.382, 6.47, 13.848], [8.04, 9.783, 17.059], [3.741, 4.985, 14.881], [3.163, 1.731, 19.141], [0.692, 3.301, 16.273], [7.082, 5.79, 16.636], [1.545, 4.704, 17.164]]}, "run_times": ["melt and quench of 2 cells with the learned potential PET-MAD, 64 runs (170 atoms): 2,195 to 5,505 s each on 4 vCPUs (AMD EPYC, Intel Xeon).", "r²SCAN relaxation, 126 runs (170 atoms): 146 to 971 s each on 16 vCPUs (AMD EPYC, Intel Xeon).", "HSE06 single point, 4 runs (170 atoms): 446 to 531 s each on 16 vCPUs (AMD EPYC)."]}